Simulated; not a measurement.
{"material": "amorphous SiO₂/largely crystalline HfO₂ with an oxide layer of 50% Li and 50% Sr", "family": "dipole layers between amorphous silica and largely crystalline hafnia", "design": {"dopant": "Sr", "codopant": "Li", "share": 50}, "added_cations_1e14_per_cm2": {"Li": 3.63, "Sr": 3.63}, "method": "Learned potentials made this structure. NEP89 quenched the two films, and PET-MAD relaxed them, and then, with every mass set to 25 u, melted the middle of the stack at 5000 K, held it at 3200 K for 4.5 ps, cooled it to 1400 K in 9 ps and then to 100 K, and relaxed it. r²SCAN at 500 eV (PAW, Γ point, dipole correction) then relaxed it for up to 12 steps, towards 0.12 eV/Å. Atoms tagged 0 stayed where the potentials put them, and those tagged 2 moved as one body. The undoped stacks' and crystalline oxides' values were calculated beforehand in the DFT code, with the same PAW files. A threshold shift is the vacuum step of a blank, which is the same stack with a layer of HfO₂, less this stack's.", "check_against_measurements": "This method missed its check: for six elements, differences between mean shifts were 0.32 V off, where 0.25 was allowed and predicting no change gives 0.44. That supports a large change's direction, and not its size. The other quantities are unchecked. No measured shift was compared for Li. Measured with Sr alone, in other stacks: the most negative of five caps of unknown dose (Kirsch et al., Applied Physics Letters, 2008), whose shifts were 0.25 to 0.6 V in size (Sivasubramani et al., VLSI Symposium 2007).", "limits": "There is no silicon channel, gate metal or fixed charge, and the layer was put at the interface by hand. The potentials have no explicit long-range electrostatics. PET-MAD's energies favour large dipoles more than r²SCAN's do, so it probably exaggerates differences between layers. The slab's free faces can set its gap. The melt's height is fixed by an assumed volume for each oxide, which the added thickness mostly repeats.", "note": "This is one small glass. Its step scatters from glass to glass by 0.6 to 1.2 V, depending on the layer, so only the mean of many is a prediction. A state's shares are as the DFT code divides it among the atoms, and another division would give other shares.", "zero_of_the_shifts": "The blank only adds HfO₂ to HfO₂, which should shift nothing, yet its vacuum step lies 0.26 ± 0.05 V from that of the stack with no layer, for an unknown cause. So the zero of these shifts is unsure by about that much, and those from the blank were mostly more negative than the measured ones.", "threshold_shift_of_all_cells_V": {"mean": -0.884, "standard_error": 0.082, "cells": 128, "mean_from_the_stack_with_no_layer": -0.619}, "r2SCAN": {"vacuum_step_hafnia_less_silica_eV": -2.597, "slab_gap_eV": 2.796, "highest_filled_state_shares": {"O": 0.94, "Si": 0.03, "Hf": 0.0, "Li": 0.0, "Sr": 0.02}, "lowest_empty_state_shares": {"O": 0.4, "Si": 0.0, "Hf": 0.6, "Li": 0.0, "Sr": 0.0}, "threshold_shift_V": 0.653, "largest_force_left_eV_per_angstrom": 0.087, "dopants": {"Li": {"effective_coordination_number": 3.29, "oxygen_bond_angstrom": 1.948, "share_of_its_oxygens_on_Si": 0.71, "share_of_its_oxygens_on_Hf": 0.5}, "Sr": {"effective_coordination_number": 4.89, "oxygen_bond_angstrom": 2.508, "share_of_its_oxygens_on_Si": 0.85, "share_of_its_oxygens_on_Hf": 0.35}}, "Si_O_Si_bridges": 41, "oxygens_on_one_Si": 14, "O_O_bonds": 0}, "structure_from_the_learned_potentials": {"cell_angstrom": [10.5, 10.5, 28.0], "elements": "O O O O O Si Si O Si Si Si Si O O O O O O Si O O O Si O Si Si O Si Si O O O O O O Si O O O O Si O O O O Si Si Si O O O Si Si Si O O O O O O O Si O O O Si O O Si Si O O Hf Hf O Hf Hf O Hf O O O O O Hf O O O O Hf O O Hf Hf Hf Hf Hf O Hf O O Hf Hf O O O O O O O O Hf O O Hf O Hf O O O O O Hf O O Hf O O O O O Hf O O O O Hf O Hf O O O Hf O O Li O Sr Li O Sr O Li Sr Li O Sr O", "tags": "11100010101011010011110001001100010111001110101101010011110111000111000021212112221112111112212111112221211122222222222121111112212221112112122211111111111111", "positions_angstrom": [[7.195, 0.762, 9.393], [1.186, 7.982, 9.584], [7.8, 9.523, 13.213], [3.056, 2.138, 5.231], [9.836, 2.84, 7.523], [6.588, 8.017, 8.48], [9.344, 7.002, 11.91], [6.633, 6.939, 7.276], [2.79, 8.242, 9.3], [5.746, 5.693, 6.788], [4.74, 6.848, 13.955], [9.728, 3.36, 5.969], [9.076, 9.95, 10.583], [9.526, 3.512, 14.019], [7.892, 8.933, 8.326], [2.172, 0.323, 11.096], [4.562, 0.267, 6.398], [6.863, 2.815, 7.464], [6.426, 6.696, 11.319], [2.966, 2.65, 10.038], [5.709, 6.28, 15.108], [6.077, 7.347, 9.855], [1.737, 2.535, 6.064], [1.404, 1.349, 7.141], [3.181, 6.99, 6.644], [0.966, 6.318, 9.873], [0.522, 5.616, 8.473], [4.098, 9.515, 7.265], [9.078, 9.811, 12.309], [4.01, 10.263, 12.92], [2.936, 9.624, 8.416], [5.341, 8.984, 8.154], [10.031, 4.957, 6.094], [9.91, 0.58, 12.78], [1.696, 6.51, 6.242], [1.753, 1.94, 10.706], [3.486, 8.626, 10.738], [2.279, 5.861, 10.566], [3.284, 7.019, 8.278], [5.412, 4.876, 8.149], [3.651, 10.153, 11.321], [0.436, 1.687, 9.672], [5.525, 7.312, 12.605], [1.871, 3.975, 6.833], [2.464, 3.915, 15.282], [6.883, 3.196, 5.869], [2.23, 5.329, 14.508], [9.875, 5.048, 14.151], [3.531, 8.483, 6.142], [0.902, 5.314, 13.613], [0.426, 2.668, 5.109], [3.99, 9.89, 14.518], [5.512, 3.273, 8.264], [0.095, 1.511, 8.096], [10.12, 6.178, 10.786], [6.293, 5.14, 11.373], [1.145, 2.647, 12.003], [9.002, 6.046, 13.179], [6.562, 4.777, 5.739], [4.868, 0.378, 10.571], [6.847, 1.623, 11.891], [8.416, 10.253, 9.108], [9.449, 0.382, 7.998], [4.343, 6.039, 6.064], [8.344, 2.953, 5.261], [6.148, 1.373, 10.491], [5.666, 2.791, 9.79], [7.88, 7.411, 11.449], [0.892, 5.282, 6.934], [4.426, 1.811, 6.022], [4.299, 2.592, 7.445], [5.72, 2.302, 5.174], [7.513, 1.744, 22.461], [9.268, 0.189, 17.601], [2.26, 0.6, 22.881], [0.546, 8.125, 18.809], [4.012, 1.751, 22.461], [5.792, 9.377, 19.065], [5.768, 0.136, 17.322], [2.257, 5.854, 22.889], [0.509, 3.004, 20.882], [9.26, 8.294, 22.83], [5.804, 6.857, 19.035], [2.266, 9.4, 19.2], [4.048, 2.676, 18.793], [5.765, 0.6, 22.884], [0.476, 9.35, 17.219], [4.077, 6.527, 17.305], [4.025, 1.353, 17.136], [7.482, 2.71, 18.753], [5.769, 1.561, 18.922], [0.507, 5.529, 21.074], [4.008, 7.004, 22.459], [0.522, 2.787, 18.731], [9.26, 9.662, 21.352], [5.796, 5.449, 17.521], [7.519, 8.018, 18.702], [5.787, 4.14, 19.216], [9.114, 5.272, 17.459], [7.47, 6.604, 17.196], [9.258, 5.852, 22.891], [0.509, 1.747, 22.462], [5.761, 9.665, 21.356], [3.911, 9.247, 17.251], [5.76, 5.856, 22.888], [0.439, 1.378, 17.022], [7.455, 4.067, 17.235], [4.185, 4.007, 17.245], [7.512, 0.279, 21.063], [5.759, 3.042, 22.836], [9.261, 3.039, 22.844], [2.259, 9.668, 21.352], [2.257, 8.295, 22.824], [0.509, 8.255, 20.872], [7.51, 7.001, 22.461], [0.509, 0.282, 21.066], [9.26, 4.411, 21.369], [7.519, 3.002, 20.882], [5.756, 8.296, 22.83], [2.34, 4.101, 19.192], [4.011, 8.256, 20.872], [0.505, 4.319, 17.381], [2.435, 5.173, 17.346], [2.047, 6.844, 18.592], [7.625, 9.282, 17.102], [2.266, 0.138, 17.374], [9.445, 6.894, 18.656], [7.515, 8.251, 20.874], [4.009, 5.528, 21.075], [2.225, 1.597, 18.856], [4.013, 0.282, 21.068], [5.76, 4.416, 21.366], [2.262, 3.041, 22.836], [5.378, 10.43, 15.208], [9.294, 1.607, 19.009], [9.208, 4.103, 19.217], [0.508, 7.003, 22.458], [2.634, 0.001, 15.233], [4.018, 7.959, 18.778], [9.259, 0.595, 22.882], [9.219, 9.412, 19.216], [7.512, 5.528, 21.075], [2.257, 4.414, 21.365], [4.012, 3.004, 20.879], [9.533, 5.764, 15.573], [6.54, 0.377, 13.326], [3.984, 8.228, 14.519], [9.096, 2.707, 11.748], [3.144, 7.765, 16.09], [1.991, 6.372, 15.735], [7.73, 7.674, 14.859], [3.534, 5.769, 13.602], [0.633, 9.508, 10.761], [0.88, 1.847, 14.216], [3.884, 2.806, 15.814], [10.062, 8.416, 12.328], [3.967, 4.434, 11.152], [7.545, 1.272, 17.166]]}, "structure_after_r2SCAN": {"cell_angstrom": [10.5, 10.5, 28.0], "elements": "O O O O O Si Si O Si Si Si Si O O O O O O Si O O O Si O Si Si O Si Si O O O O O O Si O O O O Si O O O O Si Si Si O O O Si Si Si O O O O O O O Si O O O Si O O Si Si O O Hf Hf O Hf Hf O Hf O O O O O Hf O O O O Hf O O Hf Hf Hf Hf Hf O Hf O O Hf Hf O O O O O O O O Hf O O Hf O Hf O O O O O Hf O O Hf O O O O O Hf O O O O Hf O Hf O O O Hf O O Li O Sr Li O Sr O Li Sr Li O Sr O", "tags": "11100010101011010011110001001100010111001110101101010011110111000111000021212112221112111112212111112221211122222222222121111112212221112112122211111111111111", "positions_angstrom": [[7.209, 0.77, 9.375], [1.194, 7.984, 9.567], [7.852, 9.468, 13.107], [3.056, 2.138, 5.231], [9.836, 2.84, 7.523], [6.588, 8.017, 8.48], [9.475, 7.044, 11.833], [6.633, 6.939, 7.276], [2.804, 8.233, 9.294], [5.746, 5.693, 6.788], [4.912, 6.764, 13.874], [9.728, 3.36, 5.969], [9.125, 9.998, 10.549], [9.609, 3.605, 13.95], [7.892, 8.933, 8.326], [2.209, 0.353, 11.108], [4.562, 0.267, 6.398], [6.863, 2.815, 7.464], [6.615, 6.647, 11.238], [3.006, 2.688, 10.061], [5.827, 6.147, 15.059], [6.082, 7.337, 9.856], [1.737, 2.535, 6.064], [1.404, 1.349, 7.141], [3.181, 6.99, 6.644], [1.045, 6.313, 9.843], [0.522, 5.616, 8.473], [4.098, 9.515, 7.265], [9.137, 9.836, 12.247], [4.15, 10.228, 12.827], [2.936, 9.624, 8.416], [5.341, 8.984, 8.154], [10.031, 4.957, 6.094], [9.89, 0.622, 12.795], [1.696, 6.51, 6.242], [1.778, 1.97, 10.692], [3.507, 8.628, 10.722], [2.406, 5.928, 10.492], [3.284, 7.019, 8.278], [5.412, 4.876, 8.149], [3.688, 10.163, 11.257], [0.472, 1.687, 9.659], [5.803, 7.223, 12.601], [1.871, 3.975, 6.833], [2.586, 3.883, 15.055], [6.883, 3.196, 5.869], [2.363, 5.31, 14.307], [10.016, 5.129, 14.034], [3.531, 8.483, 6.142], [1.024, 5.364, 13.43], [0.426, 2.668, 5.109], [4.149, 9.824, 14.4], [5.512, 3.273, 8.264], [0.095, 1.511, 8.096], [10.277, 6.108, 10.835], [6.535, 5.087, 11.287], [1.123, 2.672, 11.966], [9.086, 6.147, 13.133], [6.562, 4.777, 5.739], [4.874, 0.392, 10.473], [6.843, 1.607, 11.873], [8.421, 10.258, 9.09], [9.449, 0.382, 7.998], [4.343, 6.039, 6.064], [8.344, 2.953, 5.261], [6.159, 1.375, 10.463], [5.692, 2.804, 9.788], [8.051, 7.405, 11.233], [0.892, 5.282, 6.934], [4.426, 1.811, 6.022], [4.299, 2.592, 7.445], [5.72, 2.302, 5.174], [7.691, 1.688, 22.257], [9.43, 0.157, 17.394], [2.438, 0.545, 22.676], [0.707, 8.09, 18.606], [4.191, 1.695, 22.257], [5.966, 9.338, 18.889], [5.939, 0.101, 17.158], [2.436, 5.799, 22.684], [0.688, 2.948, 20.678], [9.438, 8.238, 22.626], [5.976, 6.822, 18.81], [2.431, 9.357, 19.011], [4.23, 2.657, 18.579], [5.943, 0.545, 22.68], [0.648, 9.322, 17.026], [4.213, 6.486, 17.142], [4.197, 1.32, 16.949], [7.647, 2.684, 18.54], [5.941, 1.522, 18.734], [0.686, 5.474, 20.87], [4.186, 6.949, 22.254], [0.689, 2.737, 18.528], [9.439, 9.606, 21.148], [5.956, 5.434, 17.256], [7.69, 7.974, 18.509], [5.95, 4.094, 19.004], [9.285, 5.247, 17.285], [7.65, 6.575, 17.007], [9.436, 5.797, 22.687], [0.688, 1.691, 22.257], [5.94, 9.61, 21.152], [4.09, 9.207, 17.084], [5.938, 5.801, 22.684], [0.615, 1.356, 16.842], [7.64, 4.042, 17.029], [4.347, 3.969, 17.01], [7.691, 0.223, 20.859], [5.938, 2.987, 22.632], [9.439, 2.983, 22.64], [2.438, 9.612, 21.148], [2.435, 8.24, 22.62], [0.688, 8.2, 20.667], [7.689, 6.946, 22.256], [0.688, 0.227, 20.862], [9.438, 4.356, 21.165], [7.698, 2.946, 20.678], [5.935, 8.241, 22.626], [2.525, 4.072, 18.99], [4.189, 8.201, 20.668], [0.668, 4.27, 17.189], [2.595, 5.13, 17.145], [2.183, 6.805, 18.381], [7.786, 9.248, 16.915], [2.435, 0.102, 17.206], [9.608, 6.859, 18.489], [7.693, 8.195, 20.67], [4.187, 5.473, 20.871], [2.401, 1.568, 18.674], [4.192, 0.227, 20.864], [5.938, 4.361, 21.162], [2.44, 2.986, 22.632], [5.545, 10.371, 15.061], [9.461, 1.566, 18.806], [9.381, 4.058, 19.025], [0.687, 6.948, 22.254], [2.791, -0.085, 15.105], [4.186, 7.91, 18.588], [9.437, 0.54, 22.678], [9.39, 9.384, 19.016], [7.69, 5.473, 20.87], [2.436, 4.359, 21.161], [4.19, 2.948, 20.675], [9.775, 5.854, 15.465], [6.592, 0.323, 13.252], [4.184, 8.159, 14.416], [9.085, 2.77, 11.702], [3.239, 7.753, 15.946], [2.163, 6.341, 15.544], [7.832, 7.695, 14.752], [3.701, 5.732, 13.434], [0.691, 9.533, 10.685], [0.925, 1.878, 14.155], [4.036, 2.779, 15.588], [10.17, 8.471, 12.24], [4.117, 4.506, 10.999], [7.708, 1.246, 16.974]]}, "run_times": ["melt and quench of 2 cells with the learned potential PET-MAD, 64 runs (158 atoms): 2,682 to 5,552 s each on 4 vCPUs (AMD EPYC, Intel Xeon).", "r²SCAN relaxation, 128 runs (158 atoms): 75 to 1,528 s each on 16 vCPUs (AMD EPYC, Intel Xeon).", "HSE06 single point, 4 runs (158 atoms): 374 to 922 s each on 16 vCPUs (AMD EPYC, Intel Xeon)."]}